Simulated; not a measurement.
{"formula": "HfNb2Fe9", "space_group": "R-3m", "property": "Bader charges", "method": {"name": "r²SCAN, with Bader's analysis of the density", "program": "our DFT code", "known_error": "In our tests on over 100 crystals, our DFT code's and VASP's mean charges of an element differed by 0.01 e in the median, and by about 0.3 e at most, in perchlorates, where our DFT code's match a calculation with all the electrons."}, "notes": ["A Bader charge is not an oxidation state: in a salt it's usually smaller, and in an alloy it also counts how the atoms share the space.", "Our own script averages the atoms' charges, and gives any maximum of the density on a bond between two like atoms of a non-metal or metalloid to those atoms.", "Electrons between the atoms, as in an electride, count as an atom's unless the density has a maximum there.", "The values leave out spin–orbit coupling.", "The remaining notes are on the crystal's structure and ground state.", "r²SCAN puts the magnetic metals Cr, Fe and Co too low in energy beside many of their compounds, so one that has been made can seem unstable, most of all where that element is among its competing phases.", "r²SCAN can give a metal moments that are too large, or that the real one lacks, and can choose the wrong order."], "values": {"mean_charges_e": {"Hf": 1.62, "Nb": 0.91, "Fe": -0.38}, "mean_basin_volumes_Å3": {"Hf": 14.3, "Nb": 15.1, "Fe": 13.1}}, "structure": {"cell": {"a": 4.878, "c": 23.625}, "sites": [["Hf", "3a", 0, 0, 0], ["Nb", "6c", 0, 0, 0.1426], ["Fe", "3b", 0, 0, 0.5], ["Fe", "6c", 0, 0, 0.333], ["Fe", "18h", 0.1657, 0.8343, 0.2486]], "relaxed_in": "r²SCAN", "starting_structure": "a calculated one from the Alexandria database"}, "ground_state": {"method": "r²SCAN", "program": "our DFT code", "energy_above_hull_meV_per_atom": 41, "magnetic_order": "ferrimagnetic"}, "run_times": {"this_property": ["Our DFT code, r²SCAN single point with Bader charges (12 atoms, 784 k-points, spin-polarised): 49 s on 16 vCPUs (AMD EPYC)."]}}